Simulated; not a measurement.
{"formula": "Lu2SiO5", "space_group": "P2_1/c", "property": "point defect", "of": {"defect": "interstitial H"}, "method": {"name": "r²SCAN supercell at one k-point, searched from several starting structures in PBEsol, corrected for its size, and set against HSE06's band edges", "program": "VASP 6.6.1, with our DFT code for the band edges and the permittivity, and pydefect 0.10.1 for the correction", "known_error": "Hydrogen's levels were 0.07 eV from measured ones on average in eight semiconductors, though in wide gaps it came out deep where a shallow state is also seen; formation energies were 0.5 eV off for Schottky and Frenkel pairs, nearly all in halides, and a like calculation of neutral oxygen vacancies was 0.8 eV off."}, "notes": ["Charges from +1 to −1 were calculated, in a supercell of 128 atoms whose images lie 12.1 Å apart. There, at one mean-value k-point, away from Γ, VASP relaxed eleven defect structures with PBEsol, and then, with r²SCAN, the best at each charge that the defect held. A relaxation stops, often at its first step in the second functional, once it is predicted to gain under 4 meV more in the first or 8 meV in the second, and that gain is counted. One that runs out of steps may have up to 50 meV left. The size correction (after Kumagai and Oba) uses a static permittivity of 10.6 to 12.7 by axis.", "Only its likeliest places were calculated, so a lower one may have been missed. Only the nearest neighbours are listed, so longer bonds may be left out. HSE06 often makes so wide a gap too narrow, by a few tenths of an eV or, in the widest, by over 2 eV, so levels may lie further from one edge or both than is given, and one just inside the true gap may be missed. The edges' error also passes into the formation energies of charged states, and of those with a shallow or localised carrier.", "The remaining notes are on the crystal's structure and ground state.", "A real form can lie above another if it is made at high pressure or temperature. DFT can also misrank two forms, as r²SCAN puts rutile above anatase, and hcp Co above bcc.", "The gap in r²SCAN is typically 20 to 30% too narrow, by our tests."], "caution": "The crystal's structure or ground state is in some doubt; see the notes after the results.", "values": {"host_band_gap_eV": 6.35, "stable_charges": [1, -1], "transition_levels": [{"charges": "+1/-1", "above_valence_band_eV": 4.07, "below_conduction_band_eV": 2.28}], "formation_energy_with_fermi_level_at_valence_band_top_eV": {"+1": -1.89, "-1": 6.25}, "formation_energy_with_fermi_level_in_mid_gap_eV": 1.29, "growth_for_these_energies": {"favours_the_defect": "most", "chemical_potentials_from_elements_at_0_K_eV": {"H": -0.71}, "in_equilibrium_with": ["H₂ gas at 1000 K and 1 bar"]}}, "structure": {"cell": {"a": 9.044, "b": 6.636, "c": 6.609, "beta": 101.55}, "sites": [["Lu", "4e", 0.0328, 0.1187, 0.2296], ["Lu", "4e", 0.3557, 0.141, 0.0082], ["Si", "4e", 0.2978, 0.5966, 0.0002], ["O", "4e", 0.1081, 0.1216, 0.925], ["O", "4e", 0.1152, 0.6455, 0.9769], ["O", "4e", 0.2884, 0.0599, 0.3023], ["O", "4e", 0.3565, 0.0632, 0.6842], ["O", "4e", 0.3993, 0.704, 0.5031]], "relaxed_in": "r²SCAN", "starting_structure": "a measured one from the Crystallography Open Database"}, "ground_state": {"method": "r²SCAN", "program": "our DFT code", "energy_above_hull_meV_per_atom": 19, "magnetic_order": "none"}, "notes_on_the_results": {"notes": ["Aligned by the mean electrostatic potential, HSE06's valence-band top lies 0.83 eV below r²SCAN's, and its conduction-band bottom 0.29 eV above r²SCAN's, whose gap is 5.22 eV with the supercell's settings. Unless it is said below, a deep level stays put while those edges move, so its depth changes by that edge's shift.", "The level (+1/−1) takes more than one electron at once (negative U), and there the charge 0 lies 1.20 eV higher.", "At a charge of +1, it has 1 O at 1.00 Å. At a charge of −1, it has 2 Si at 1.67 to 2.22 Å and 1 Lu at 2.28 Å.", "With the Fermi level at the valence-band top, the formation energy is 3.38 eV at a charge of 0. By these runs that charge is never stable.", "H₂ is taken as no richer than at 1000 K and 1 bar, and all else is at 0 K. Steam and hydrogen's other gaseous compounds are counted only as solids at 0 K, so in a crystal that hydrogen reduces easily the true formation energy is higher. With the Fermi level less than 1.89 eV above the valence-band top, or less than 0.09 eV below the conduction-band bottom, its energy is below zero, so it would form until it had pushed the Fermi level back.", "The remaining notes are on the crystal's structure and ground state.", "The crystal lies 19 meV per atom above another structure of this formula, a measured one (COD 2300211) in space group C2/c."]}, "run_times": {"this_property": ["Our DFT code, r²SCAN single point (32 atoms, 24 k-points): 24 s on 4 vCPUs (AMD EPYC).", "Our DFT code, HSE06 single point with band energies (32 atoms, 18 k-points, bands at 2 k-points): 2.9 min on 16 vCPUs (AMD EPYC).", "Our DFT code, r²SCAN single point with band energies (32 atoms, 54 k-points, bands at 4 k-points): 13 s on 16 vCPUs (AMD EPYC).", "Our DFT code, r²SCAN DFPT Γ-point phonons, permittivity and Born charges with their ground state (32 atoms, 24 k-points, further k-points of its own for the field's response): 2.2 min on 16 vCPUs (AMD EPYC).", "pydefect, finite-size charge corrections, 11 runs: 2 to 3 s each on 4 vCPUs, summing to 23 s.", "Its runs, timed or not, include those on the perfect crystal, and any on an element, but not those behind its hull of competing phases."]}}